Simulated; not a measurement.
{"formula": "BaPdPb2Sn", "space_group": "I4mm", "property": "relaxed structure and formation energy", "method": {"name": "r²SCAN", "program": "dft", "known_error": "On alloys and other crystals with few anions or none in our tests, it missed measured formation enthalpies by 0.05 eV per atom and volumes by 1.5% on average. Its competing phases and elements may have used any of our builds. Put on one zero, their energies agreed within 0.13 meV per atom in nine of ten, but about one magnetic run in fifty ended in another state."}, "notes": ["A learned potential took the relaxation's first steps, and DFT finished it. No distortion of lower symmetry was looked for, except any that an order of spins or orbitals brings, so the crystal may be unstable against one.", "The values with spin–orbit coupling rest on a further run, with no atom moved. All the others leave it out.", "The hull is built from a list of measured and predicted phases of these elements, in the same method. Most of those were relaxed by a learned potential and then loosely by DFT, which in a few left the potential's cell as it was.", "In our tests the cohesive energies of 22 transition metals missed by 0.4 eV per atom on average, and a compound carries its elements' errors in proportion.", "Without spin–orbit coupling, which lowers free atoms of Tl, Pb, Bi and Po, the cohesive energy is too high.", "The states at the Fermi level are averaged over about 0.1 eV.", "The formation energy is relative to bcc Ba, fcc Pd (ferromagnetic in r²SCAN, unlike the real metal; the moments lower that metal by about 10 meV per Pd atom), fcc Pb and grey Sn.", "Our list of phases has no other structure of this formula, so none was compared.", "r²SCAN puts grey tin, the reference for Sn, about 0.1 eV per atom too far below white tin, the metal (against the real difference in Mehl et al., arXiv:2010.07168). So a metal's formation energy can be about 0.1 eV too high for each Sn atom, as our fit to measured intermetallics also finds, with a wide scatter. That changes its energy above the hull only where elemental Sn is a competing phase."], "structure": {"cell": {"a": 5.036, "c": 11.484}, "sites": [["Ba", "2a", 0, 0, 0], ["Pd", "2a", 0, 0, 0.3561], ["Pb", "4b", 0, 0.5, 0.2507], ["Sn", "2a", 0, 0, 0.5846]], "relaxed_in": "r²SCAN", "before_relaxation": {"source": "a calculated one from the Open Quantum Materials Database", "space_group": "I4mm", "cell": {"a": 5.062, "c": 11.609}, "sites": [["Ba", "2a", 0, 0, 0], ["Pd", "2a", 0, 0, 0.3572], ["Pb", "4b", 0, 0.5, 0.25], ["Sn", "2a", 0, 0, 0.5844]]}}, "values": {"formation_energy_eV_per_atom": -0.601, "energy_above_hull_meV_per_atom": 0, "cohesive_energy_eV_per_atom": 3.61, "band_gap_eV": 0.0, "states_at_fermi_level_per_eV_per_atom": 0.37, "unenhanced_sommerfeld_coefficient_mJ_per_K2_per_mol_of_atoms": 0.87, "density_g_per_cm3": 8.86, "volume_Å3_per_atom": 29.13, "magnetic_order": "none", "formation_energy_with_spin_orbit_eV_per_atom": -0.6, "band_gap_with_spin_orbit_eV": 0.0, "states_at_fermi_level_with_spin_orbit_per_eV_per_atom": 0.35, "dimensions_of_bonding": 3, "is_polar": true, "nearest_neighbours_Å": {"Pd–Sn": 2.62, "Pd–Pb": 2.79, "Ba–Sn": 3.69}, "neighbours": {"Ba": "4 Sn at 3.69 Å, 8 Pb (4 at 3.81 and 4 at 3.82 Å) and 4 Pd at 3.93 Å", "Pd": "1 Sn at 2.62 Å, 4 Pb at 2.79 Å and 4 Ba at 3.93 Å", "Pb": "2 Pd at 2.79 Å (129° apart), 2 Sn at 3.16 Å, 4 Pb at 3.56 Å and 4 Ba (2 at 3.81 and 2 at 3.82 Å) [distorted cuboctahedron]", "Sn": "1 Pd at 2.62 Å, 4 Pb at 3.16 Å and 4 Ba at 3.69 Å"}, "lowest_mixture_of_other_formulas": [{"formula": "BaPdPb3", "space_group": "I4mm", "share_of_atoms": 0.667, "formation_energy_eV_per_atom": -0.565, "structure_is_by_analogy": true}, {"formula": "BaPdSn3", "space_group": "I4mm", "share_of_atoms": 0.333, "formation_energy_eV_per_atom": -0.674, "structure_is_from": "the Materials Project"}], "energy_above_that_mixture_meV_per_atom": 0}, "notes_on_the_results": {"notes": ["The relaxed crystal is itself among the listed phases, one from OQMD.", "No moments survive from a start with parallel spins."]}, "run_times": {"relaxation_and_ground_state": ["The learned potential PET-MAD, first guess at the structure, which DFT may not use (5 atoms): 15 s on 4 vCPUs (AMD EPYC).", "r²SCAN single point, 4 runs (5 atoms): from 6 s (200 k-points, light settings) to 16 s (75 k-points, spin-polarised) on 4 vCPUs (Intel Xeon), summing to 44 s.", "r²SCAN relaxation (5 atoms, 256 k-points, 5 steps): 22 s on 4 vCPUs (Intel Xeon).", "r²SCAN single point with band energies (5 atoms, 400 k-points, bands at 153 k-points): 26 s on 4 vCPUs (Intel Xeon).", "r²SCAN single point with density of states (5 atoms, 147 k-points, 1,176-point k-mesh for the density of states): 14 s on 4 vCPUs (Intel Xeon).", "r²SCAN+SOC single point with density of states (5 atoms, 147 k-points, 1,176-point k-mesh for the density of states): 21 s on 16 vCPUs (Intel Xeon).", "Together these used 14 vCPU-minutes."]}}